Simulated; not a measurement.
{"formula": "Cs2CdBr4", "space_group": "P2_1/c", "property": "relaxed structure and formation energy", "method": {"name": "r²SCAN+rVV10", "program": "dft", "known_error": "On compounds with a large volume per atom in our tests, it missed measured formation enthalpies by 0.06 eV per atom and volumes by 1.7% on average. Its competing phases and elements may have used one too. Put on one zero, their energies agreed within 0.13 meV per atom in nine of ten, but about one magnetic run in fifty ended in another state."}, "notes": ["A learned potential took the relaxation's first steps, and DFT finished it. No distortion of lower symmetry was looked for, except any that an order of spins or orbitals brings, so the crystal may be unstable against one.", "The hull is built from a list of measured and predicted phases of these elements, in the same method. Most of those were relaxed by a learned potential and then loosely by DFT, which in a few left the potential's cell as it was.", "A label such as Cs1 counts that element's sites, in the structure's order.", "The formation energy is relative to bcc Cs, hcp Cd and solid Br₂.", "The gap of a halide in r²SCAN+rVV10 is typically 25 to 35% too narrow, by our tests."], "structure": {"cell": {"a": 7.709, "b": 10.191, "c": 15.811, "beta": 117.85}, "sites": [["Cs", "4e", 0.0537, 0.0114, 0.3263], ["Cs", "4e", 0.3762, 0.1152, 0.1088], ["Cd", "4e", 0.3315, 0.7202, 0.0741], ["Br", "4e", 0.1167, 0.6683, 0.4097], ["Br", "4e", 0.2219, 0.6896, 0.6952], ["Br", "4e", 0.3278, 0.0324, 0.5842], ["Br", "4e", 0.3201, 0.1817, 0.8682]], "relaxed_in": "r²SCAN+rVV10", "before_relaxation": {"source": "a calculated one from the Materials Project", "space_group": "P2_1/c", "cell": {"a": 7.931, "b": 10.291, "c": 16.172, "beta": 118.32}, "sites": [["Cs", "4e", 0.0499, 0.0114, 0.3227], ["Cs", "4e", 0.3696, 0.1185, 0.1036], ["Cd", "4e", 0.3278, 0.7209, 0.0758], ["Br", "4e", 0.1143, 0.6695, 0.4128], ["Br", "4e", 0.2255, 0.6905, 0.6968], ["Br", "4e", 0.315, 0.0301, 0.5799], ["Br", "4e", 0.3298, 0.1831, 0.8693]]}}, "values": {"formation_energy_eV_per_atom": -1.637, "energy_above_hull_meV_per_atom": 21, "cohesive_energy_eV_per_atom": 2.9, "band_gap_eV": 3.93, "gap_is_direct": true, "least_direct_gap_eV": 3.93, "density_g_per_cm3": 4.22, "volume_Å3_per_atom": 39.22, "magnetic_order": "none", "dimensions_of_bonding": 3, "is_polar": false, "nearest_neighbours_Å": {"Cd–Br": 2.58, "Cs–Br": 3.56}, "neighbours": {"Cs1": "9 Br (8 at 3.56 to 3.84 and 1 at 4.32 Å) and 1 Cd at 4.20 Å", "Cs2": "8 Br at 3.61 to 4.09 Å and 1 Cd at 4.05 Å [1 more Br at 4.55 Å]", "Cd": "4 Br (1 at 2.58 and 3 at 2.60 Å) [CdBr₄ tetrahedron, angles 104 to 118°]", "Br1": "1 Cd at 2.60 Å and 5 Cs at 3.69 to 4.09 Å", "Br2 and Br4": "1 Cd at 2.60 Å and 4 Cs at 3.56 to 3.80 Å", "Br3": "1 Cd at 2.58 Å and 4 Cs (3 at 3.61 to 3.84 and 1 at 4.32 Å)"}, "lowest_mixture_of_other_formulas": [{"formula": "CsCdBr3", "space_group": "P6_3/mmc", "share_of_atoms": 0.714, "formation_energy_eV_per_atom": -1.498, "structure_is_from": "the Materials Project"}, {"formula": "CsBr", "space_group": "Pm-3m", "share_of_atoms": 0.286, "formation_energy_eV_per_atom": -2.06, "structure_is_from": "the Materials Project"}], "energy_above_that_mixture_meV_per_atom": 21}, "measured": ["Measured on Cs2CdBr4 (Pnma): volume 40.60 Å³/atom (diffraction)."], "notes_on_the_results": {"notes": ["Another structure of this formula, one built by analogy with a form of Cs₂CdCl₄, in space group I4/mmm, lies 15 meV per atom below the crystal. That structure has a formation energy of −1.652 eV per atom and 38.6 Å³ per atom, and is listed with 7 atoms in its primitive cell. On its own mesh of k-points, that structure's gap is 3.1 eV in r²SCAN+rVV10.", "No moments survive from a start with parallel spins.", "The band gap is direct, at Γ."]}, "run_times": {"relaxation_and_ground_state": ["r²SCAN+rVV10 single point (28 atoms, 12 k-points, spin-polarised): 19 s on 16 vCPUs (AMD EPYC).", "r²SCAN+rVV10 relaxation, 2 runs (28 atoms): 25 s (12 k-points, 6 steps) and 27 s (40 k-points, 2 steps) on 16 vCPUs (AMD EPYC).", "r²SCAN+rVV10 single point with band energies, 2 runs (28 atoms, 12 k-points): 12 s (bands at 5 k-points) and 29 s (bands at 34 k-points) on 16 vCPUs (AMD EPYC).", "Together these used 30 vCPU-minutes."]}}